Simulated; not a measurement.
{"formula": "BaLa2O4", "space_group": "Pnma", "property": "core-level binding energy in X-ray photoemission", "of": {"line": "O 1s"}, "method": {"name": "HSE06 without the valence electrons' spin–orbit coupling, with a core electron taken out of one atom in a supercell of 84 atoms, and the valence electrons relaxed (ΔSCF)", "program": "dft", "known_error": "In our tests without moments, this calculation in HSE06 missed 25 measured lines of B to Ti by 0.45 eV on average, mostly on the low side."}, "notes": ["The hole leaves the supercell charged. The DFT code adds 0.42 eV for its periodic images, with the electrons' permittivity of 4.1 to 4.3 that it gives in r²SCAN.", "Counted from the valence band's top, an energy tells as much of that top as of the atom's charge, and a spectrum that is counted from the Fermi level would lie higher.", "The sites of O are numbered as the structure lists them, and a value without a site is the mean over its atoms.", "The energies are the calculation's own, with no measured line to set their scale. In the supercell, the DFT code's search for a lower state of the electrons was off. Satellites, vibrations and surfaces are left out.", "The remaining notes are on the crystal's structure and ground state.", "The gap in r²SCAN is typically 20 to 30% too narrow, by our tests."], "caution": "The crystal's structure or ground state is in some doubt; see the notes after the results.", "structure": {"cell": {"a": 10.715, "b": 3.703, "c": 12.652}, "sites": [["Ba", "4c", 0.2508, 0.25, 0.1456], ["La", "4c", 0.0733, 0.25, 0.8851], ["La", "4c", 0.0844, 0.25, 0.3886], ["O", "4c", 0.0684, 0.25, 0.5778], ["O", "4c", 0.2852, 0.25, 0.8219], ["O", "4c", 0.3726, 0.25, 0.5164], ["O", "4c", 0.4915, 0.25, 0.2837]], "relaxed_in": "r²SCAN", "starting_structure": "a calculated one from the Materials Project"}, "values": {"binding_energy_from_the_valence_band_top_eV": 525.77, "binding_energy_from_the_valence_band_top_by_site_eV": {"O1": 525.74, "O2": 525.87, "O3": 525.67, "O4": 525.81}, "counted_from": "the valence band's top"}, "ground_state": {"method": "r²SCAN", "program": "dft", "energy_above_hull_meV_per_atom": 0, "magnetic_order": "none"}, "notes_on_the_results": {"notes": ["The same calculation in plain r²SCAN gives a mean of 527.19 eV. Part of that difference is the core's own, and alike in all of the element's crystals.", "The remaining notes are on the crystal's structure and ground state.", "Learned potentials relaxed some other structures of this formula and put them higher, and DFT didn't calculate them, so one may still be lower."]}, "run_times": {"this_property": ["HSE06 single point (28 atoms, 12 k-points): 32 s on 16 vCPUs (AMD EPYC).", "r²SCAN DFPT permittivity and Born charges with their ground state (28 atoms, 20 k-points, further k-points of its own for the field's response): 27 s on 16 vCPUs (AMD EPYC).", "pydefect, image-charge correction: 2 s on 4 vCPUs (Intel Xeon).", "HSE06 ΔSCF core-level binding energy from a ground state and a spin-polarised core-hole run, 4 runs (84 atoms, 4 k-points): 43 min to 1.7 h each on 32 vCPUs, summing to 4.4 h.", "r²SCAN single point (28 atoms, 12 k-points): 16 s on 4 vCPUs (AMD EPYC).", "r²SCAN ΔSCF core-level binding energy from a ground state and a spin-polarised core-hole run, 4 runs (84 atoms, 4 k-points): 93 s to 2.7 min each on 16 vCPUs (AMD EPYC), summing to 8.6 min.", "Together these used 143 vCPU-hours."]}}